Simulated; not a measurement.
{"material": "amorphous Ge₀.₈B₀.₂O₁.₉ on 4H-SiC", "family": "amorphous insulators on GaN and silicon carbide", "design": {"channel": "4H-SiC", "host": "Ge", "guest": "B", "share": 0.2, "nitrogen": 0}, "what": "one periodic stack of amorphous Ge₀.₈B₀.₂O₁.₉ and 4H-SiC(0001), with two interfaces", "formula": "B8C120Ge32H24O88Si120", "method": "Quenched from the melt with the learned potential PET-MAD, and partly relaxed in r²SCAN with the channel's inner planes held. The barriers use this stack's line-up, HSE06 edges for the channel, and dielectric-dependent PBE0 edges for the vibrating glass. The channel is two mirrored halves, whose backs are capped with hydrogen and face each other across a gap.", "check_against_measurements": {"summary": "Barriers for holes were compared with 18 photoemission values from three groups, mostly of simple oxides on GaN. A change of insulator within one group's values was 0.63 eV off, against 1.03 eV for predicting no change, but among the metal oxides alone it was hardly better than predicting no change. Barriers for electrons failed the same check (1.6 eV off, no better than no change), and oxynitrides, the interface's own dipole and the other properties are unchecked.", "properties": {"barrier for holes": {"bar": "missed, with an error in a change of 0.63 eV, where 0.5 was allowed and predicting no change gives 1.03", "least_change_taken_as_resolved": "0.65 eV"}}, "failed": {"barrier for electrons": "an error in a change of 1.63 eV, against a bar of 0.50 and 1.60 for predicting no change"}}, "known_limit": "Against 12 measured cases on GaN and SiC, ten of this method's conduction edges were within about 0.8 eV, as often high as low. MgO's was about 3 eV too low, and that of an oxide of Al and Ti 1.5 eV too high. So a change in the barrier for electrons between insulators was no better than predicting none.", "caveats": ["By our own rule, a cell is partly crystallised if its cations' strongest Bragg peak is over half a perfect crystal's. Glassy ones have 0.15 to 0.4 of it, and some lie between.", "The hybrid's gaps of these glasses can miss those of real films by about 2 eV either way. Silica's is 9.9 eV against a measured 8.9 (Afanas'ev and Stesmans, 2000), and MgO's barriers on GaN are 2.3 eV for holes and 0.1 for electrons, against a measured 1.2 and 2.8 (Supardan and colleagues, 2019)."], "quench_ps": 13.8, "partly_crystallised": false, "strongest_bragg_peak_of_the_cations": 0.166, "barriers_ev": {"electrons": -0.872, "holes": 5.065}, "r2scan_gap_at_one_k_point_ev": 0.611, "largest_force_left_ev_angstrom": 0.176, "structure_from_learned_potential": {"lattice_angstrom": [[9.228, 5.328, 0.0], [-9.228, 5.328, 0.0], [0.0, 0.0, 47.815]], "sites_fractional": [["Si", 0.995, 0.5005, 0.5741], ["Si", 0.1795, 0.8414, 0.5763], ["Si", 0.0024, 0.0061, 0.5741], ["Si", 0.168, 0.3384, 0.5724], ["Si", 0.3399, 0.6724, 0.5742], ["Si", 0.3354, 0.1732, 0.5732], ["Si", 0.502, 0.5079, 0.5729], ["Si", 0.6717, 0.8405, 0.5706], ["Si", 0.5005, 0.003, 0.5718], ["Si", 0.6608, 0.3327, 0.5739], ["Si", 0.8304, 0.6662, 0.5731], ["Si", 0.8341, 0.1701, 0.5727], ["C", 0.1685, 0.6686, 0.5623], ["C", 0.3348, 0.0059, 0.5595], ["C", 0.1681, 0.1704, 0.5599], ["C", 0.3342, 0.5045, 0.56], ["C", 0.5013, 0.8362, 0.5589], ["C", 0.5004, 0.3392, 0.56], ["C", 0.6689, 0.6709, 0.5588], ["C", 0.8378, 0.0058, 0.5591], ["C", 0.6681, 0.1706, 0.5601], ["C", 0.8299, 0.4993, 0.5601], ["C", 0.0043, 0.8365, 0.5629], ["C", 0.0003, 0.3378, 0.5598], ["Si", 0.1671, 0.667, 0.5216], ["Si", 0.3328, 0.0007, 0.5206], ["Si", 0.1668, 0.167, 0.5206], ["Si", 0.3333, 0.5009, 0.5206], ["Si", 0.4996, 0.8334, 0.5201], ["Si", 0.5002, 0.3344, 0.5206], ["Si", 0.667, 0.6669, 0.5201], ["Si", 0.8345, 0.0012, 0.5202], ["Si", 0.6671, 0.1677, 0.5206], ["Si", 0.8323, 0.4993, 0.5207], ["Si", 0.0014, 0.8342, 0.5218], ["Si", 0.9999, 0.3344, 0.5206], ["C", 0.1667, 0.5, 0.5074], ["C", 0.3333, 0.8333, 0.5074], ["C", 0.1667, 1.0, 0.5074], ["C", 0.3333, 0.3333, 0.5074], ["C", 0.5, 0.6667, 0.5074], ["C", 0.5, 0.1667, 0.5074], ["C", 0.6667, 0.5, 0.5074], ["C", 0.8333, 0.8333, 0.5074], ["C", 0.6667, 1.0, 0.5074], ["C", 0.8333, 0.3333, 0.5074], ["C", 0.0, 0.6667, 0.5074], ["C", 0.0, 0.1667, 0.5074], ["Si", 0.1667, 0.5, 0.4678], ["Si", 0.3333, 0.8333, 0.4678], ["Si", 0.1667, 1.0, 0.4678], ["Si", 0.3333, 0.3333, 0.4678], ["Si", 0.5, 0.6667, 0.4678], ["Si", 0.5, 0.1667, 0.4678], ["Si", 0.6667, 0.5, 0.4678], ["Si", 0.8333, 0.8333, 0.4678], ["Si", 0.6667, 1.0, 0.4678], ["Si", 0.8333, 0.3333, 0.4678], ["Si", 0.0, 0.6667, 0.4678], ["Si", 0.0, 0.1667, 0.4678], ["C", 0.1667, 0.6667, 0.4546], ["C", 0.3333, 0.0, 0.4546], ["C", 0.1667, 0.1667, 0.4546], ["C", 0.3333, 0.5, 0.4546], ["C", 0.5, 0.8333, 0.4546], ["C", 0.5, 0.3333, 0.4546], ["C", 0.6667, 0.6667, 0.4546], ["C", 0.8333, 0.0, 0.4546], ["C", 0.6667, 0.1667, 0.4546], ["C", 0.8333, 0.5, 0.4546], ["C", 0.0, 0.8333, 0.4546], ["C", 0.0, 0.3333, 0.4546], ["Si", 0.1667, 0.6667, 0.4151], ["Si", 0.3333, 0.0, 0.4151], ["Si", 0.1667, 0.1667, 0.4151], ["Si", 0.3333, 0.5, 0.4151], ["Si", 0.5, 0.8333, 0.4151], ["Si", 0.5, 0.3333, 0.4151], ["Si", 0.6667, 0.6667, 0.4151], ["Si", 0.8333, 0.0, 0.4151], ["Si", 0.6667, 0.1667, 0.4151], ["Si", 0.8333, 0.5, 0.4151], ["Si", 0.0, 0.8333, 0.4151], ["Si", 0.0, 0.3333, 0.4151], ["C", 1.0, 0.5, 0.4021], ["C", 0.1667, 0.8333, 0.4021], ["C", 0.0, 0.0, 0.4021], ["C", 0.1667, 0.3333, 0.4021], ["C", 0.3333, 0.6667, 0.4021], ["C", 0.3333, 0.1667, 0.4021], ["C", 0.5, 0.5, 0.4021], ["C", 0.6667, 0.8333, 0.4021], ["C", 0.5, 1.0, 0.4021], ["C", 0.6667, 0.3333, 0.4021], ["C", 0.8333, 0.6667, 0.4021], ["C", 0.8333, 0.1667, 0.4021], ["Si", 1.0, 0.5, 0.3625], ["Si", 0.1667, 0.8333, 0.3625], ["Si", 0.0, 0.0, 0.3625], ["Si", 0.1667, 0.3333, 0.3625], ["Si", 0.3333, 0.6667, 0.3625], ["Si", 0.3333, 0.1667, 0.3625], ["Si", 0.5, 0.5, 0.3625], ["Si", 0.6667, 0.8333, 0.3625], ["Si", 0.5, 1.0, 0.3625], ["Si", 0.6667, 0.3333, 0.3625], ["Si", 0.8333, 0.6667, 0.3625], ["Si", 0.8333, 0.1667, 0.3625], ["C", 0.1667, 0.6667, 0.3493], ["C", 0.3333, 0.0, 0.3493], ["C", 0.1667, 0.1667, 0.3493], ["C", 0.3333, 0.5, 0.3493], ["C", 0.5, 0.8333, 0.3493], ["C", 0.5, 0.3333, 0.3493], ["C", 0.6667, 0.6667, 0.3493], ["C", 0.8333, 0.0, 0.3493], ["C", 0.6667, 0.1667, 0.3493], ["C", 0.8333, 0.5, 0.3493], ["C", 0.0, 0.8333, 0.3493], ["C", 0.0, 0.3333, 0.3493], ["H", 0.1667, 0.6667, 0.3269], ["H", 0.3333, 0.0, 0.3269], ["H", 0.1667, 0.1667, 0.3269], ["H", 0.3333, 0.5, 0.3269], ["H", 0.5, 0.8333, 0.3269], ["H", 0.5, 0.3333, 0.3269], ["H", 0.6667, 0.6667, 0.3269], ["H", 0.8333, 0.0, 0.3269], ["H", 0.6667, 0.1667, 0.3269], ["H", 0.8333, 0.5, 0.3269], ["H", 0.0, 0.8333, 0.3269], ["H", 0.0, 0.3333, 0.3269], ["Si", 0.0035, 0.5028, 0.0], ["Si", 0.1694, 0.8409, 0.9993], ["Si", 0.9956, 0.9989, 0.9995], ["Si", 0.1646, 0.3317, 0.0005], ["Si", 0.3323, 0.6698, 0.0005], ["Si", 0.333, 0.1704, 0.001], ["Si", 0.5002, 0.5079, 0.9997], ["Si", 0.669, 0.834, 0.0014], ["Si", 0.4978, 0.0043, 0.9987], ["Si", 0.6699, 0.3397, 0.9988], ["Si", 0.8316, 0.6621, 0.9994], ["Si", 0.8321, 0.166, 0.9998], ["C", 0.1674, 0.6721, 0.0131], ["C", 0.3342, 0.0037, 0.0139], ["C", 0.1639, 0.1656, 0.0134], ["C", 0.3311, 0.5014, 0.0132], ["C", 0.5006, 0.8369, 0.0124], ["C", 0.5011, 0.3394, 0.0124], ["C", 0.6676, 0.6675, 0.014], ["C", 0.8329, 0.0015, 0.014], ["C", 0.6659, 0.1691, 0.012], ["C", 0.8364, 0.5005, 0.0136], ["C", 0.9988, 0.8334, 0.012], ["C", 0.999, 0.3336, 0.0131], ["Si", 0.1666, 0.6679, 0.0525], ["Si", 0.3336, 0.0004, 0.0528], ["Si", 0.1659, 0.1662, 0.0526], ["Si", 0.333, 0.5001, 0.0526], ["Si", 0.5, 0.8343, 0.0523], ["Si", 0.5006, 0.3348, 0.0522], ["Si", 0.667, 0.6665, 0.0528], ["Si", 0.8335, 0.0003, 0.0529], ["Si", 0.6664, 0.1671, 0.0519], ["Si", 0.8339, 0.4999, 0.0525], ["Si", 0.9998, 0.8332, 0.052], ["Si", 0.9995, 0.3332, 0.0525], ["C", 0.1667, 0.5, 0.0657], ["C", 0.3333, 0.8333, 0.0657], ["C", 0.1667, 1.0, 0.0657], ["C", 0.3333, 0.3333, 0.0657], ["C", 0.5, 0.6667, 0.0657], ["C", 0.5, 0.1667, 0.0657], ["C", 0.6667, 0.5, 0.0657], ["C", 0.8333, 0.8333, 0.0657], ["C", 0.6667, 1.0, 0.0657], ["C", 0.8333, 0.3333, 0.0657], ["C", 0.0, 0.6667, 0.0657], ["C", 0.0, 0.1667, 0.0657], ["Si", 0.1667, 0.5, 0.1053], ["Si", 0.3333, 0.8333, 0.1053], ["Si", 0.1667, 1.0, 0.1053], ["Si", 0.3333, 0.3333, 0.1053], ["Si", 0.5, 0.6667, 0.1053], ["Si", 0.5, 0.1667, 0.1053], ["Si", 0.6667, 0.5, 0.1053], ["Si", 0.8333, 0.8333, 0.1053], ["Si", 0.6667, 1.0, 0.1053], ["Si", 0.8333, 0.3333, 0.1053], ["Si", 0.0, 0.6667, 0.1053], ["Si", 0.0, 0.1667, 0.1053], ["C", 0.1667, 0.6667, 0.1185], ["C", 0.3333, 0.0, 0.1185], ["C", 0.1667, 0.1667, 0.1185], ["C", 0.3333, 0.5, 0.1185], ["C", 0.5, 0.8333, 0.1185], ["C", 0.5, 0.3333, 0.1185], ["C", 0.6667, 0.6667, 0.1185], ["C", 0.8333, 0.0, 0.1185], ["C", 0.6667, 0.1667, 0.1185], ["C", 0.8333, 0.5, 0.1185], ["C", 0.0, 0.8333, 0.1185], ["C", 0.0, 0.3333, 0.1185], ["Si", 0.1667, 0.6667, 0.158], ["Si", 0.3333, 0.0, 0.158], ["Si", 0.1667, 0.1667, 0.158], ["Si", 0.3333, 0.5, 0.158], ["Si", 0.5, 0.8333, 0.158], ["Si", 0.5, 0.3333, 0.158], ["Si", 0.6667, 0.6667, 0.158], ["Si", 0.8333, 0.0, 0.158], ["Si", 0.6667, 0.1667, 0.158], ["Si", 0.8333, 0.5, 0.158], ["Si", 0.0, 0.8333, 0.158], ["Si", 0.0, 0.3333, 0.158], ["C", 1.0, 0.5, 0.171], ["C", 0.1667, 0.8333, 0.171], ["C", 0.0, 0.0, 0.171], ["C", 0.1667, 0.3333, 0.171], ["C", 0.3333, 0.6667, 0.171], ["C", 0.3333, 0.1667, 0.171], ["C", 0.5, 0.5, 0.171], ["C", 0.6667, 0.8333, 0.171], ["C", 0.5, 1.0, 0.171], ["C", 0.6667, 0.3333, 0.171], ["C", 0.8333, 0.6667, 0.171], ["C", 0.8333, 0.1667, 0.171], ["Si", 1.0, 0.5, 0.2106], ["Si", 0.1667, 0.8333, 0.2106], ["Si", 0.0, 0.0, 0.2106], ["Si", 0.1667, 0.3333, 0.2106], ["Si", 0.3333, 0.6667, 0.2106], ["Si", 0.3333, 0.1667, 0.2106], ["Si", 0.5, 0.5, 0.2106], ["Si", 0.6667, 0.8333, 0.2106], ["Si", 0.5, 1.0, 0.2106], ["Si", 0.6667, 0.3333, 0.2106], ["Si", 0.8333, 0.6667, 0.2106], ["Si", 0.8333, 0.1667, 0.2106], ["C", 0.1667, 0.6667, 0.2238], ["C", 0.3333, 0.0, 0.2238], ["C", 0.1667, 0.1667, 0.2238], ["C", 0.3333, 0.5, 0.2238], ["C", 0.5, 0.8333, 0.2238], ["C", 0.5, 0.3333, 0.2238], ["C", 0.6667, 0.6667, 0.2238], ["C", 0.8333, 0.0, 0.2238], ["C", 0.6667, 0.1667, 0.2238], ["C", 0.8333, 0.5, 0.2238], ["C", 0.0, 0.8333, 0.2238], ["C", 0.0, 0.3333, 0.2238], ["H", 0.1667, 0.6667, 0.2462], ["H", 0.3333, 0.0, 0.2462], ["H", 0.1667, 0.1667, 0.2462], ["H", 0.3333, 0.5, 0.2462], ["H", 0.5, 0.8333, 0.2462], ["H", 0.5, 0.3333, 0.2462], ["H", 0.6667, 0.6667, 0.2462], ["H", 0.8333, 0.0, 0.2462], ["H", 0.6667, 0.1667, 0.2462], ["H", 0.8333, 0.5, 0.2462], ["H", 0.0, 0.8333, 0.2462], ["H", 0.0, 0.3333, 0.2462], ["O", 0.6239, 0.4888, 0.8475], ["O", 0.3711, 0.2756, 0.8148], ["O", 0.3278, 0.1649, 0.967], ["O", 0.49, 0.3566, 0.658], ["O", 0.6953, 0.6203, 0.6959], ["O", 0.3311, 0.6731, 0.9663], ["Ge", 0.7663, 0.7405, 0.7487], ["O", 0.6927, 0.6351, 0.9219], ["O", 0.5017, 0.0094, 0.605], ["Ge", 0.0393, 0.7966, 0.8625], ["B", 0.1304, 0.3189, 0.9387], ["O", 0.0147, 0.2714, 0.768], ["B", 0.155, 0.577, 0.7737], ["O", 0.4029, 0.7303, 0.7162], ["O", 0.7086, 0.0531, 0.7761], ["O", 0.0135, 0.2144, 0.6569], ["Ge", 0.9399, 0.2965, 0.678], ["O", 0.3569, 0.3037, 0.8744], ["O", 0.2809, 0.7734, 0.6607], ["O", 0.9797, 0.9929, 0.9653], ["Ge", 0.5356, 0.6985, 0.6222], ["O", 0.6799, 0.3529, 0.9654], ["O", 0.8473, 0.0246, 0.8236], ["B", 0.2699, 0.8405, 0.8281], ["O", 0.631, 0.3583, 0.7112], ["O", 0.5335, 0.8397, 0.8004], ["O", 0.3711, 0.5211, 0.8346], ["O", 0.8465, 0.1723, 0.6069], ["O", 0.0441, 0.7863, 0.7939], ["Ge", 0.0234, 0.883, 0.7024], ["O", 0.1858, 0.8628, 0.9649], ["O", 0.576, 0.6734, 0.7526], ["O", 0.5554, 0.2196, 0.8752], ["O", 0.342, 0.1893, 0.6073], ["O", 0.8187, 0.6094, 0.7496], ["Ge", 0.4306, 0.2471, 0.7829], ["O", 0.9355, 0.8849, 0.6711], ["O", 0.8351, 0.8714, 0.7753], ["O", 0.3012, 0.6087, 0.7799], ["O", 0.0017, 0.7007, 0.6471], ["O", 0.845, 0.5643, 0.8089], ["Ge", 0.3762, 0.907, 0.6332], ["O", 0.535, 0.3619, 0.9248], ["Ge", 0.7576, 0.637, 0.8295], ["Ge", 0.8928, 0.062, 0.9439], ["O", 0.1572, 0.3343, 0.6066], ["O", 0.7976, 0.3376, 0.7531], ["O", 0.68, 0.8339, 0.9674], ["B", 0.45, 0.8737, 0.7237], ["O", 0.2945, 0.1833, 0.7574], ["Ge", 0.6281, 0.1084, 0.8758], ["O", 0.6044, 0.0445, 0.84], ["Ge", 0.4836, 0.2358, 0.6315], ["O", 0.0047, 0.0288, 0.6083], ["Ge", 0.3332, 0.0227, 0.9496], ["Ge", 0.0979, 0.3702, 0.7373], ["O", 0.612, 0.6833, 0.6528], ["Ge", 0.3918, 0.6671, 0.8158], ["Ge", 0.6422, 0.4509, 0.6796], ["Ge", 0.1798, 0.5823, 0.9445], ["O", 0.4264, 0.8868, 0.7518], ["O", 0.5024, 0.5318, 0.9657], ["Ge", 0.5147, 0.9852, 0.7812], ["O", 0.3718, 0.6908, 0.6089], ["B", 0.1789, 0.8732, 0.7833], ["O", 0.8304, 0.1532, 0.9657], ["Ge", 0.4437, 0.2426, 0.8991], ["O", 0.2985, 0.8896, 0.7994], ["Ge", 0.4349, 0.3967, 0.8435], ["Ge", 0.8714, 0.5545, 0.6286], ["Ge", 0.0044, 0.184, 0.6215], ["Ge", 0.8424, 0.2437, 0.7768], ["Ge", 0.5976, 0.6866, 0.9434], ["O", 0.1652, 0.6906, 0.9194], ["O", 0.6783, 0.8427, 0.6045], ["O", 0.7502, 0.1902, 0.6746], ["O", 0.7063, 0.9133, 0.6926], ["O", 0.5386, 0.9009, 0.6478], ["O", 0.5229, 0.149, 0.787], ["O", 0.2055, 0.8959, 0.8442], ["O", 0.0389, 0.1955, 0.9248], ["O", 0.0017, 0.6167, 0.8677], ["O", 0.5681, 0.4071, 0.769], ["O", 0.7641, 0.9666, 0.9181], ["B", 0.9807, 0.6403, 0.7985], ["O", 0.9854, 0.2613, 0.7116], ["O", 0.3058, 0.7399, 0.8359], ["O", 0.5555, 0.9732, 0.9006], ["O", 0.6508, 0.7071, 0.8155], ["O", 0.0685, 0.5793, 0.7939], ["O", 0.0423, 0.4872, 0.6778], ["O", 0.1591, 0.3213, 0.9668], ["O", 0.7719, 0.4477, 0.6572], ["O", 0.0238, 0.8236, 0.8983], ["O", 0.5205, 0.7617, 0.9211], ["O", 0.1624, 0.0451, 0.7179], ["Ge", 0.7306, 0.8862, 0.8013], ["O", 0.2171, 0.8527, 0.6094], ["Ge", 0.6219, 0.002, 0.6774], ["O", 0.1944, 0.9297, 0.7578], ["Ge", 0.9966, 0.6438, 0.905], ["O", 0.5034, 0.5305, 0.6066], ["O", 0.1886, 0.4484, 0.9249], ["O", 0.8534, 0.292, 0.812], ["O", 0.819, 0.6419, 0.9661], ["O", 0.4814, 0.0103, 0.9643], ["Ge", 0.3998, 0.6155, 0.7426], ["B", 0.6164, 0.902, 0.9141], ["B", 0.2169, 0.0531, 0.744], ["O", 0.4262, 0.0771, 0.651], ["O", 0.9668, 0.4892, 0.6083], ["O", 0.6427, 0.3261, 0.6086], ["O", 0.0238, 0.5076, 0.966], ["O", 0.8087, 0.6437, 0.6069], ["O", 0.3338, 0.0665, 0.9143], ["O", 0.8961, 0.7957, 0.8443], ["Ge", 0.7974, 0.1496, 0.8357], ["O", 0.8713, 0.8551, 0.7224], ["O", 0.508, 0.9872, 0.7062], ["Ge", 0.1041, 0.6747, 0.6718], ["O", 0.0801, 0.7547, 0.7027], ["Ge", 0.6992, 0.4234, 0.7445], ["Ge", 0.7451, 0.7876, 0.6779], ["Ge", 0.7103, 0.4924, 0.9399], ["O", 0.1168, 0.5434, 0.7464], ["O", 0.2871, 0.4332, 0.7343], ["O", 0.8484, 0.4943, 0.9187], ["O", 0.8218, 0.2021, 0.8709]]}, "structure_after_r2scan": {"lattice_angstrom": [[9.228, 5.328, 0.0], [-9.228, 5.328, 0.0], [0.0, 0.0, 47.815]], "sites_fractional": [["Si", 0.9943, 0.4959, 0.5735], ["Si", 0.1776, 0.8368, 0.5759], ["Si", 0.0016, 0.0013, 0.5735], ["Si", 0.1675, 0.3351, 0.5722], ["Si", 0.3386, 0.669, 0.5736], ["Si", 0.3343, 0.1689, 0.5728], ["Si", 0.5005, 0.5035, 0.5725], ["Si", 0.6712, 0.8367, 0.5708], ["Si", 0.5002, 0.9999, 0.5717], ["Si", 0.6607, 0.3295, 0.5735], ["Si", 0.8291, 0.6624, 0.5731], ["Si", 0.8334, 0.1666, 0.5724], ["C", 0.1671, 0.665, 0.5621], ["C", 0.334, 0.0022, 0.5595], ["C", 0.1676, 0.1673, 0.5599], ["C", 0.3332, 0.5013, 0.5599], ["C", 0.5012, 0.8338, 0.5591], ["C", 0.4997, 0.3356, 0.56], ["C", 0.6681, 0.6677, 0.5589], ["C", 0.8366, 0.0021, 0.5592], ["C", 0.6675, 0.1676, 0.5601], ["C", 0.8296, 0.4967, 0.56], ["C", 0.003, 0.8323, 0.5629], ["C", 0.9999, 0.3342, 0.5596], ["Si", 0.1669, 0.6663, 0.5214], ["Si", 0.3327, 0.0001, 0.5205], ["Si", 0.1668, 0.1665, 0.5205], ["Si", 0.333, 0.5003, 0.5204], ["Si", 0.4997, 0.8331, 0.5201], ["Si", 0.5001, 0.3339, 0.5205], ["Si", 0.6669, 0.6664, 0.5201], ["Si", 0.8341, 0.0005, 0.5201], ["Si", 0.6671, 0.1672, 0.5205], ["Si", 0.8321, 0.4988, 0.5206], ["Si", 0.0011, 0.8333, 0.5216], ["Si", 0.9999, 0.3337, 0.5204], ["C", 0.1667, 0.5, 0.5074], ["C", 0.3333, 0.8333, 0.5074], ["C", 0.1667, 1.0, 0.5074], ["C", 0.3333, 0.3333, 0.5074], ["C", 0.5, 0.6667, 0.5074], ["C", 0.5, 0.1667, 0.5074], ["C", 0.6667, 0.5, 0.5074], ["C", 0.8333, 0.8333, 0.5074], ["C", 0.6667, 1.0, 0.5074], ["C", 0.8333, 0.3333, 0.5074], ["C", 0.0, 0.6667, 0.5074], ["C", 0.0, 0.1667, 0.5074], ["Si", 0.1667, 0.5, 0.4678], ["Si", 0.3333, 0.8333, 0.4678], ["Si", 0.1667, 1.0, 0.4678], ["Si", 0.3333, 0.3333, 0.4678], ["Si", 0.5, 0.6667, 0.4678], ["Si", 0.5, 0.1667, 0.4678], ["Si", 0.6667, 0.5, 0.4678], ["Si", 0.8333, 0.8333, 0.4678], ["Si", 0.6667, 1.0, 0.4678], ["Si", 0.8333, 0.3333, 0.4678], ["Si", 0.0, 0.6667, 0.4678], ["Si", 0.0, 0.1667, 0.4678], ["C", 0.1667, 0.6667, 0.4546], ["C", 0.3333, 0.0, 0.4546], ["C", 0.1667, 0.1667, 0.4546], ["C", 0.3333, 0.5, 0.4546], ["C", 0.5, 0.8333, 0.4546], ["C", 0.5, 0.3333, 0.4546], ["C", 0.6667, 0.6667, 0.4546], ["C", 0.8333, 0.0, 0.4546], ["C", 0.6667, 0.1667, 0.4546], ["C", 0.8333, 0.5, 0.4546], ["C", 0.0, 0.8333, 0.4546], ["C", 0.0, 0.3333, 0.4546], ["Si", 0.1667, 0.6667, 0.4151], ["Si", 0.3333, 0.0, 0.4151], ["Si", 0.1667, 0.1667, 0.4151], ["Si", 0.3333, 0.5, 0.4151], ["Si", 0.5, 0.8333, 0.4151], ["Si", 0.5, 0.3333, 0.4151], ["Si", 0.6667, 0.6667, 0.4151], ["Si", 0.8333, 0.0, 0.4151], ["Si", 0.6667, 0.1667, 0.4151], ["Si", 0.8333, 0.5, 0.4151], ["Si", 0.0, 0.8333, 0.4151], ["Si", 0.0, 0.3333, 0.4151], ["C", 1.0, 0.5, 0.4021], ["C", 0.1667, 0.8333, 0.4021], ["C", 0.0, 0.0, 0.4021], ["C", 0.1667, 0.3333, 0.4021], ["C", 0.3333, 0.6667, 0.4021], ["C", 0.3333, 0.1667, 0.4021], ["C", 0.5, 0.5, 0.4021], ["C", 0.6667, 0.8333, 0.4021], ["C", 0.5, 1.0, 0.4021], ["C", 0.6667, 0.3333, 0.4021], ["C", 0.8333, 0.6667, 0.4021], ["C", 0.8333, 0.1667, 0.4021], ["Si", 1.0, 0.5, 0.3625], ["Si", 0.1667, 0.8333, 0.3625], ["Si", 0.0, 0.0, 0.3625], ["Si", 0.1667, 0.3333, 0.3625], ["Si", 0.3333, 0.6667, 0.3625], ["Si", 0.3333, 0.1667, 0.3625], ["Si", 0.5, 0.5, 0.3625], ["Si", 0.6667, 0.8333, 0.3625], ["Si", 0.5, 1.0, 0.3625], ["Si", 0.6667, 0.3333, 0.3625], ["Si", 0.8333, 0.6667, 0.3625], ["Si", 0.8333, 0.1667, 0.3625], ["C", 0.1667, 0.6667, 0.3493], ["C", 0.3333, 0.0, 0.3493], ["C", 0.1667, 0.1667, 0.3493], ["C", 0.3333, 0.5, 0.3493], ["C", 0.5, 0.8333, 0.3493], ["C", 0.5, 0.3333, 0.3493], ["C", 0.6667, 0.6667, 0.3493], ["C", 0.8333, 0.0, 0.3493], ["C", 0.6667, 0.1667, 0.3493], ["C", 0.8333, 0.5, 0.3493], ["C", 0.0, 0.8333, 0.3493], ["C", 0.0, 0.3333, 0.3493], ["H", 0.1667, 0.6667, 0.3269], ["H", 0.3333, 0.0, 0.3269], ["H", 0.1667, 0.1667, 0.3269], ["H", 0.3333, 0.5, 0.3269], ["H", 0.5, 0.8333, 0.3269], ["H", 0.5, 0.3333, 0.3269], ["H", 0.6667, 0.6667, 0.3269], ["H", 0.8333, 0.0, 0.3269], ["H", 0.6667, 0.1667, 0.3269], ["H", 0.8333, 0.5, 0.3269], ["H", 0.0, 0.8333, 0.3269], ["H", 0.0, 0.3333, 0.3269], ["Si", 0.0028, 0.5003, 0.0004], ["Si", 0.1675, 0.8366, 0.9999], ["Si", 0.9947, 0.9963, 0.9997], ["Si", 0.1631, 0.3289, 0.0005], ["Si", 0.332, 0.667, 0.0009], ["Si", 0.3321, 0.1677, 0.001], ["Si", 0.4989, 0.5034, 0.0003], ["Si", 0.668, 0.8312, 0.0017], ["Si", 0.4977, 0.0011, 0.9993], ["Si", 0.6686, 0.3363, 0.9993], ["Si", 0.8307, 0.6596, 0.9997], ["Si", 0.8305, 0.1633, 0.0001], ["C", 0.167, 0.6693, 0.0133], ["C", 0.3333, 0.0011, 0.0138], ["C", 0.1636, 0.1636, 0.0131], ["C", 0.3301, 0.4984, 0.0131], ["C", 0.5003, 0.8343, 0.0125], ["C", 0.5, 0.3359, 0.0125], ["C", 0.6667, 0.6649, 0.014], ["C", 0.832, 0.9991, 0.0139], ["C", 0.6651, 0.1668, 0.0121], ["C", 0.8355, 0.498, 0.0135], ["C", 0.9977, 0.8309, 0.012], ["C", 0.9979, 0.3311, 0.013], ["Si", 0.1665, 0.6674, 0.0527], ["Si", 0.3334, 0.0, 0.0528], ["Si", 0.1658, 0.1658, 0.0526], ["Si", 0.3326, 0.4994, 0.0526], ["Si", 0.4999, 0.8338, 0.0525], ["Si", 0.5002, 0.3341, 0.0523], ["Si", 0.6668, 0.666, 0.0529], ["Si", 0.8333, 0.9999, 0.0529], ["Si", 0.6663, 0.1668, 0.0522], ["Si", 0.8338, 0.4995, 0.0526], ["Si", 0.9994, 0.8327, 0.0522], ["Si", 0.9993, 0.3327, 0.0525], ["C", 0.1667, 0.5, 0.0657], ["C", 0.3333, 0.8333, 0.0657], ["C", 0.1667, 1.0, 0.0657], ["C", 0.3333, 0.3333, 0.0657], ["C", 0.5, 0.6667, 0.0657], ["C", 0.5, 0.1667, 0.0657], ["C", 0.6667, 0.5, 0.0657], ["C", 0.8333, 0.8333, 0.0657], ["C", 0.6667, 1.0, 0.0657], ["C", 0.8333, 0.3333, 0.0657], ["C", 0.0, 0.6667, 0.0657], ["C", 0.0, 0.1667, 0.0657], ["Si", 0.1667, 0.5, 0.1053], ["Si", 0.3333, 0.8333, 0.1053], ["Si", 0.1667, 1.0, 0.1053], ["Si", 0.3333, 0.3333, 0.1053], ["Si", 0.5, 0.6667, 0.1053], ["Si", 0.5, 0.1667, 0.1053], ["Si", 0.6667, 0.5, 0.1053], ["Si", 0.8333, 0.8333, 0.1053], ["Si", 0.6667, 1.0, 0.1053], ["Si", 0.8333, 0.3333, 0.1053], ["Si", 0.0, 0.6667, 0.1053], ["Si", 0.0, 0.1667, 0.1053], ["C", 0.1667, 0.6667, 0.1185], ["C", 0.3333, 0.0, 0.1185], ["C", 0.1667, 0.1667, 0.1185], ["C", 0.3333, 0.5, 0.1185], ["C", 0.5, 0.8333, 0.1185], ["C", 0.5, 0.3333, 0.1185], ["C", 0.6667, 0.6667, 0.1185], ["C", 0.8333, 0.0, 0.1185], ["C", 0.6667, 0.1667, 0.1185], ["C", 0.8333, 0.5, 0.1185], ["C", 0.0, 0.8333, 0.1185], ["C", 0.0, 0.3333, 0.1185], ["Si", 0.1667, 0.6667, 0.158], ["Si", 0.3333, 0.0, 0.158], ["Si", 0.1667, 0.1667, 0.158], ["Si", 0.3333, 0.5, 0.158], ["Si", 0.5, 0.8333, 0.158], ["Si", 0.5, 0.3333, 0.158], ["Si", 0.6667, 0.6667, 0.158], ["Si", 0.8333, 0.0, 0.158], ["Si", 0.6667, 0.1667, 0.158], ["Si", 0.8333, 0.5, 0.158], ["Si", 0.0, 0.8333, 0.158], ["Si", 0.0, 0.3333, 0.158], ["C", 1.0, 0.5, 0.171], ["C", 0.1667, 0.8333, 0.171], ["C", 0.0, 0.0, 0.171], ["C", 0.1667, 0.3333, 0.171], ["C", 0.3333, 0.6667, 0.171], ["C", 0.3333, 0.1667, 0.171], ["C", 0.5, 0.5, 0.171], ["C", 0.6667, 0.8333, 0.171], ["C", 0.5, 1.0, 0.171], ["C", 0.6667, 0.3333, 0.171], ["C", 0.8333, 0.6667, 0.171], ["C", 0.8333, 0.1667, 0.171], ["Si", 1.0, 0.5, 0.2106], ["Si", 0.1667, 0.8333, 0.2106], ["Si", 0.0, 0.0, 0.2106], ["Si", 0.1667, 0.3333, 0.2106], ["Si", 0.3333, 0.6667, 0.2106], ["Si", 0.3333, 0.1667, 0.2106], ["Si", 0.5, 0.5, 0.2106], ["Si", 0.6667, 0.8333, 0.2106], ["Si", 0.5, 1.0, 0.2106], ["Si", 0.6667, 0.3333, 0.2106], ["Si", 0.8333, 0.6667, 0.2106], ["Si", 0.8333, 0.1667, 0.2106], ["C", 0.1667, 0.6667, 0.2238], ["C", 0.3333, 0.0, 0.2238], ["C", 0.1667, 0.1667, 0.2238], ["C", 0.3333, 0.5, 0.2238], ["C", 0.5, 0.8333, 0.2238], ["C", 0.5, 0.3333, 0.2238], ["C", 0.6667, 0.6667, 0.2238], ["C", 0.8333, 0.0, 0.2238], ["C", 0.6667, 0.1667, 0.2238], ["C", 0.8333, 0.5, 0.2238], ["C", 0.0, 0.8333, 0.2238], ["C", 0.0, 0.3333, 0.2238], ["H", 0.1667, 0.6667, 0.2462], ["H", 0.3333, 0.0, 0.2462], ["H", 0.1667, 0.1667, 0.2462], ["H", 0.3333, 0.5, 0.2462], ["H", 0.5, 0.8333, 0.2462], ["H", 0.5, 0.3333, 0.2462], ["H", 0.6667, 0.6667, 0.2462], ["H", 0.8333, 0.0, 0.2462], ["H", 0.6667, 0.1667, 0.2462], ["H", 0.8333, 0.5, 0.2462], ["H", 0.0, 0.8333, 0.2462], ["H", 0.0, 0.3333, 0.2462], ["O", 0.6213, 0.4384, 0.8435], ["O", 0.3677, 0.2194, 0.8146], ["O", 0.3278, 0.1592, 0.9667], ["O", 0.4859, 0.3372, 0.6578], ["O", 0.6889, 0.6002, 0.6956], ["O", 0.3322, 0.6687, 0.9664], ["Ge", 0.7611, 0.7006, 0.746], ["O", 0.6915, 0.6247, 0.9221], ["O", 0.5008, 0.0051, 0.6052], ["Ge", 0.0356, 0.7567, 0.859], ["B", 0.122, 0.3123, 0.9388], ["O", 0.0104, 0.231, 0.7651], ["B", 0.1577, 0.5339, 0.7726], ["O", 0.4045, 0.6894, 0.7117], ["O", 0.7035, 0.0101, 0.7736], ["O", 0.0065, 0.1923, 0.656], ["Ge", 0.9338, 0.2748, 0.6765], ["O", 0.3534, 0.2714, 0.8737], ["O", 0.2767, 0.7572, 0.6599], ["O", 0.9765, 0.9879, 0.9653], ["Ge", 0.5319, 0.6892, 0.6216], ["O", 0.6763, 0.3459, 0.9654], ["O", 0.8344, 0.9798, 0.8229], ["B", 0.2664, 0.7887, 0.8246], ["O", 0.6194, 0.3307, 0.7103], ["O", 0.5316, 0.7974, 0.7991], ["O", 0.3638, 0.4673, 0.8313], ["O", 0.8455, 0.1664, 0.6068], ["O", 0.045, 0.7401, 0.7871], ["Ge", 0.0184, 0.8535, 0.7007], ["O", 0.1826, 0.8549, 0.9652], ["O", 0.5707, 0.63, 0.7506], ["O", 0.5466, 0.1881, 0.8737], ["O", 0.3402, 0.1805, 0.6072], ["O", 0.8127, 0.5695, 0.7477], ["Ge", 0.4244, 0.2019, 0.7817], ["O", 0.9289, 0.8603, 0.6703], ["O", 0.8264, 0.8205, 0.7748], ["O", 0.3014, 0.5616, 0.7788], ["O", 0.9953, 0.679, 0.6459], ["O", 0.845, 0.5235, 0.8052], ["Ge", 0.3714, 0.8919, 0.6321], ["O", 0.5454, 0.3532, 0.9216], ["Ge", 0.7519, 0.5888, 0.826], ["Ge", 0.8854, 0.0541, 0.9447], ["O", 0.1562, 0.3289, 0.6066], ["O", 0.793, 0.2985, 0.7506], ["O", 0.6795, 0.8283, 0.9674], ["B", 0.4488, 0.8296, 0.721], ["O", 0.2841, 0.1445, 0.7572], ["Ge", 0.6182, 0.0769, 0.873], ["O", 0.593, 0.0132, 0.8367], ["Ge", 0.4808, 0.2185, 0.6306], ["O", 0.0039, 0.0202, 0.6079], ["Ge", 0.3316, 0.013, 0.951], ["Ge", 0.0966, 0.3334, 0.7349], ["O", 0.6006, 0.6645, 0.6527], ["Ge", 0.3949, 0.6202, 0.8139], ["Ge", 0.637, 0.4298, 0.6791], ["Ge", 0.1801, 0.5776, 0.9453], ["O", 0.4299, 0.8251, 0.75], ["O", 0.5014, 0.5214, 0.9658], ["Ge", 0.5089, 0.9365, 0.7789], ["O", 0.3698, 0.6868, 0.6088], ["B", 0.1833, 0.8285, 0.7786], ["O", 0.8248, 0.1476, 0.9658], ["Ge", 0.4454, 0.2189, 0.8992], ["O", 0.2979, 0.8374, 0.7956], ["Ge", 0.4309, 0.3489, 0.842], ["Ge", 0.86, 0.5346, 0.6272], ["Ge", 0.0037, 0.1751, 0.6201], ["Ge", 0.8363, 0.2, 0.7735], ["Ge", 0.5997, 0.6768, 0.9446], ["O", 0.1681, 0.687, 0.9197], ["O", 0.6771, 0.8346, 0.6049], ["O", 0.7431, 0.1707, 0.675], ["O", 0.7105, 0.8982, 0.6916], ["O", 0.5337, 0.8829, 0.6471], ["O", 0.514, 0.1003, 0.7815], ["O", 0.1969, 0.8439, 0.8388], ["O", 0.0294, 0.1885, 0.925], ["O", 0.001, 0.5827, 0.8681], ["O", 0.5648, 0.3643, 0.7691], ["O", 0.7581, 0.9605, 0.9182], ["B", 0.9805, 0.5969, 0.7945], ["O", 0.9772, 0.2327, 0.7097], ["O", 0.3053, 0.6922, 0.8333], ["O", 0.5445, 0.9387, 0.8967], ["O", 0.6405, 0.6608, 0.8146], ["O", 0.0679, 0.5342, 0.7924], ["O", 0.0418, 0.4645, 0.6771], ["O", 0.1548, 0.3166, 0.9666], ["O", 0.7726, 0.4338, 0.6578], ["O", 0.0245, 0.8049, 0.8934], ["O", 0.5191, 0.7442, 0.9214], ["O", 0.1605, 0.0134, 0.7164], ["Ge", 0.7251, 0.8407, 0.8003], ["O", 0.2141, 0.8445, 0.6093], ["Ge", 0.6189, 0.9816, 0.6767], ["O", 0.2135, 0.8986, 0.7543], ["Ge", 0.9997, 0.6303, 0.9048], ["O", 0.4987, 0.5224, 0.6064], ["O", 0.1798, 0.4415, 0.9248], ["O", 0.8497, 0.2487, 0.8086], ["O", 0.8171, 0.6365, 0.9662], ["O", 0.4816, 0.0041, 0.9647], ["Ge", 0.3973, 0.5783, 0.7394], ["B", 0.6113, 0.8825, 0.9133], ["B", 0.2175, 0.0185, 0.7419], ["O", 0.4222, 0.0607, 0.6509], ["O", 0.963, 0.4768, 0.6078], ["O", 0.6448, 0.3223, 0.6089], ["O", 0.0233, 0.506, 0.9662], ["O", 0.8045, 0.6349, 0.6071], ["O", 0.3341, 0.048, 0.915], ["O", 0.8927, 0.7492, 0.8395], ["Ge", 0.7864, 0.1093, 0.833], ["O", 0.8762, 0.8309, 0.7231], ["O", 0.5026, 0.952, 0.7062], ["Ge", 0.0987, 0.6499, 0.6695], ["O", 0.0705, 0.7225, 0.7013], ["Ge", 0.6925, 0.3841, 0.7434], ["Ge", 0.7386, 0.766, 0.6764], ["Ge", 0.7126, 0.4854, 0.9404], ["O", 0.1227, 0.5085, 0.7451], ["O", 0.2848, 0.3946, 0.7318], ["O", 0.8502, 0.4866, 0.919], ["O", 0.8115, 0.1663, 0.8677]]}, "definitions": "The barrier for holes is the channel's valence edge less the insulator's, and that for electrons is the insulator's conduction edge less the channel's. By our own rule, the glass's valence edge passes over one filled level for every 20 anions, which in oxides usually puts it 0.2 to 0.7 eV under the highest, and with nitrogen can put it further. Its conduction edge passes over up to as many empty levels that are spread over fewer than ten atoms.", "run_times": ["r²SCAN and HSE06 on the channel's crystal (8 atoms): 8 s on 16 vCPUs (Intel Xeon).", "melt, quench and vibrations of the glass with PET-MAD, 6 runs (116 atoms): 2,607 to 2,742 s each on 4 vCPUs (AMD EPYC).", "r²SCAN relaxation of the glass in the DFT code, 6 runs (116 atoms): 144 to 982 s each on 16 vCPUs (AMD EPYC, Intel Xeon).", "levels of the glass in the DFT code, once with HSE06 and twice with dielectric-dependent PBE0, 6 runs (116 atoms): 396 to 903 s each on 16 vCPUs (AMD EPYC, Intel Xeon).", "melt and quench of the insulator on the channel with PET-MAD, 10 runs (296 atoms): 1,348 to 2,479 s each on 16 vCPUs (AMD EPYC).", "r²SCAN relaxation of the stack in the DFT code, 10 runs (392 atoms): 309 to 595 s each on 16 vCPUs (AMD EPYC, Intel Xeon)."]}